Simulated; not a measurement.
{"formula": "Rb3La2DySe6", "space_group": "C2/m", "property": "relaxed structure and formation energy", "method": {"name": "r²SCAN+rVV10", "program": "our DFT code"}, "notes": ["A learned potential took the relaxation's first steps, and DFT finished it. No distortion of lower symmetry was looked for, except any that an order of spins or orbitals brings, so the crystal may be unstable against one.", "The hull is built from a list of measured and predicted phases of these elements, in the same method. Most of those were relaxed by a learned potential and then loosely by DFT, which in a few left the potential's cell as it was.", "A label such as Rb1 counts that element's sites, in the structure's order.", "The formation energy is relative to bcc Rb, double hcp La, hcp Dy (taken without spin, though weak 5d moments would lower that metal by about 20 meV per atom in r²SCAN with 4f frozen) and trigonal Se.", "Our list of phases has no other structure of this formula, so none was compared.", "Dy is calculated as trivalent, with its 4f electrons held in the core, so their moment and levels are left out. Its PAW file is pslibrary's, regenerated with an added f projector that was set by agreement with VASP.", "Holding 4f in the core leaves false steps in formation energy from one lanthanide to the next. The energy above the hull mostly cancels these steps. A frozen 4f shell overstates the lanthanides' contraction. In our r²SCAN tests against measured cells, insulators' volumes were typically 2% too large with Pr or Nd and 1 to 2% too small with Dy to Tm, against 0.5% too large with Y, La or Lu.", "The gap in r²SCAN+rVV10 is usually too narrow, but the 4f levels that are left out, above all Pr's and Tb's, can really lie inside a wide gap, and make the real one narrower still."], "values": {"formation_energy_eV_per_atom": -2.066, "energy_above_hull_meV_per_atom": 6, "band_gap_eV": 2.47, "gap_is_direct": false, "least_direct_gap_eV": 2.73, "density_g_per_cm3": 5.0, "volume_Å3_per_atom": 32.41, "magnetic_order_without_4f_moments": "none", "dimensions_of_bonding": 3, "is_polar": false, "nearest_neighbours_Å": {"Dy–Se": 2.9, "La–Se": 3.02, "Rb–Se": 3.41}, "neighbours": {"Rb1": "6 Se (4 at 3.41 and 2 at 3.51 Å) [RbSe₆ octahedron, angles 76 to 104°]", "Rb2": "6 Se (2 at 3.41, 2 at 3.42 and 2 at 3.49 Å) [RbSe₆ octahedron, angles 76 to 102°]", "La": "6 Se at 3.02 Å [LaSe₆ octahedron, angles 83 to 95°]", "Dy": "6 Se at 2.90 Å [DySe₆ octahedron]", "Se1": "1 Dy at 2.90 Å, 2 La at 3.02 Å and 3 Rb (2 at 3.42 and 1 at 3.51 Å)", "Se2": "1 Dy at 2.90 Å, 2 La at 3.02 Å and 3 Rb (2 at 3.41 and 1 at 3.49 Å)"}, "lowest_mixture_of_other_formulas": [{"formula": "RbLaSe2", "space_group": "R-3m", "share_of_atoms": 0.667, "formation_energy_eV_per_atom": -2.088, "structure_is_from": "the Materials Project"}, {"formula": "RbDySe2", "space_group": "R-3m", "share_of_atoms": 0.333, "formation_energy_eV_per_atom": -2.041, "structure_is_by_analogy": true}], "energy_above_that_mixture_meV_per_atom": 6}, "structure": {"cell": {"a": 7.546, "b": 13.07, "c": 8.28, "beta": 107.71}, "sites": [["Rb", "2a", 0, 0, 0], ["Rb", "4g", 0, 0.3312, 0], ["La", "4h", 0, 0.1664, 0.5], ["Dy", "2d", 0, 0.5, 0.5], ["Se", "4i", 0.2467, 0, 0.7026], ["Se", "8j", 0.2278, 0.3395, 0.7019]], "relaxed_in": "r²SCAN+rVV10", "before_relaxation": {"source": "a calculated one from the Alexandria database", "space_group": "C2/m", "cell": {"a": 7.611, "b": 13.185, "c": 8.394, "beta": 107.61}, "sites": [["Rb", "2a", 0, 0, 0], ["Rb", "4g", 0, 0.3319, 0], ["La", "4h", 0, 0.1665, 0.5], ["Dy", "2d", 0, 0.5, 0.5], ["Se", "4i", 0.2447, 0, 0.6995], ["Se", "8j", 0.2275, 0.339, 0.6993]]}}, "notes_on_the_results": {"notes": ["Through its 6 Se, La shares edges with 3 La and 3 Dy. Through its 6 Se, Dy shares edges with 6 La. That count leaves out Rb.", "No moments survive from a start with parallel spins.", "The band gap is indirect, from Γ to the zone-boundary point k = (0, 1, 0). The least direct gap lies at a point near k = (0.5, 0.39, −0.47). Here k is in the reciprocal axes of the conventional cell."], "on_the_method": {"known_error": "On compounds with a large volume per atom in our tests, it missed measured formation enthalpies by 0.06 eV per atom and volumes by 1.7% on average. Its competing phases and elements may have used any of our builds. Put on one zero, their energies agreed within 0.13 meV per atom in nine of ten, but about one magnetic run in fifty ended in another state."}}, "run_times": {"relaxation_and_ground_state": ["The learned potential PET-OMat, first guess at the structure, which DFT may not use (12 atoms): 8 s on 4 vCPUs (AMD EPYC).", "Our DFT code, r²SCAN+rVV10 single point (12 atoms, 3×3×3 k-mesh, spin-polarised): 20 s on 4 vCPUs (Intel Xeon).", "Our DFT code, r²SCAN+rVV10 single point (12 atoms, 100 k-points): 14 s on 16 vCPUs (Intel Xeon).", "Our DFT code, r²SCAN+rVV10 relaxation (12 atoms, 3×3×3 k-mesh, 5 steps): 6 s on 16 vCPUs (AMD EPYC).", "Our DFT code, r²SCAN+rVV10 single point with band energies, 3 runs (12 atoms, 3×3×3 k-mesh): from 12 s (bands at 36 k-points) to 19 s (bands at 51 k-points) on 16 vCPUs (Intel Xeon), summing to 45 s.", "Together these used 19 vCPU-minutes."]}}